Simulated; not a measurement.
{"formula": "Y6CrO12", "space_group": "R-3", "property": "electric field gradients and quadrupole couplings", "method": {"name": "r²SCAN", "program": "dft", "known_error": "In our tests on 74 crystals, 83 quadrupole couplings of various elements lay typically 10% from the measured ones, and within 25% four times in five, though small ones can be far off."}, "notes": ["The gradients are for atoms at rest. Vzz is the tensor's principal value of largest size. A coupling is the size of eQVzz/h, for the isotope's tabulated quadrupole moment Q (Stone, IAEA, INDC(NDS)-0833, 2021). A site's number counts its element's sites in the structure's order."], "caution": "Some of these results are doubtful; see the notes after them.", "structure": {"cell": {"a": 9.651, "c": 9.282}, "sites": [["Y", "18f", 0.0459, 0.2577, 0.6455], ["Cr", "3a", 0, 0, 0], ["O", "18f", 0.0339, 0.2252, 0.4019], ["O", "18f", 0.041, 0.178, 0.8907]], "relaxed_in": "r²SCAN", "starting_structure": "a guess, made by putting other elements into another crystal's structure, and relaxing or resizing it with learned potentials"}, "values": {"sites": {"Y": {"Vzz_1e21_V_per_m2": -14.6, "asymmetry": 0.36}, "Cr": {"Vzz_1e21_V_per_m2": 1.48, "asymmetry": 0.0, "isotope": "53Cr", "quadrupole_coupling_size_MHz": 5.39, "highest_NQR_line_MHz": 2.69}, "O1": {"Vzz_1e21_V_per_m2": 2.76, "asymmetry": 0.99, "isotope": "17O", "quadrupole_coupling_size_MHz": 1.71, "highest_NQR_line_MHz": 0.452}, "O2": {"Vzz_1e21_V_per_m2": 3.43, "asymmetry": 0.18, "Vzz_axis": "towards a neighbouring Cr", "isotope": "17O", "quadrupole_coupling_size_MHz": 2.12, "highest_NQR_line_MHz": 0.633}}}, "ground_state": {"method": "r²SCAN", "program": "dft", "energy_above_hull_meV_per_atom": 88, "magnetic_order": "none"}, "notes_on_the_results": {"notes": ["By Löwdin's projections, O1's p orbital along the axis of Vzz holds 1.65 electrons, and the two across it 1.68 each on average; O2's p orbital along the axis of Vzz holds 1.58 electrons, and the two across it 1.65 each on average. These counts move charge from anions to cations, so they compare only between sites with like neighbours, and to about 0.03 electron. In our tests an imbalance of under 0.2 electron followed the gradient poorly.", "Where the asymmetry is near 1, Vzz's sign and axis say little.", "The remaining notes are on the crystal's structure and ground state.", "At its size, the gap in r²SCAN is typically 20 to 40% too narrow, by our tests, and can be under half the real one."]}, "run_times": {"this_property": ["r²SCAN single point with electric field gradients (19 atoms, 160 k-points): 25 s on 4 vCPUs (AMD EPYC).", "r²SCAN single point (19 atoms, 160 k-points): 33 s on 4 vCPUs (AMD EPYC).", "Together these used 3.9 vCPU-minutes."]}}